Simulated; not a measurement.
{"formula": "La2ZrO5", "space_group": "Pnma", "property": "Seebeck coefficient against doping and temperature", "of": {"carriers": "electrons"}, "method": {"name": "Boltzmann equation at a constant relaxation time, on r²SCAN's bands with spin–orbit coupling", "program": "The DFT code and BoltzTraP2 26.3.1", "known_error": "In our only tests with gaps over 1 eV in r²SCAN, on three oxides and TiCoSb, whose gaps reach 2.2 eV, it fell short of all 14 measured coefficients, typically by a third. Our checks add no k-points between the lines that a note describes, so a value can occasionally be off by several times what they show, above all where many bands cross near an edge, as in a supercell."}, "notes": ["Each mass is that of one parabolic band with as many electrons and the same conductivity or Seebeck coefficient.", "While one sign of carrier conducts, the coefficient depends on how the relaxation time changes with energy, and not on its length. The second set of values has scattering in proportion to the density of states, which in doped crystals missed measurements by more, nearly always falling short, and sometimes had the wrong sign.", "The highest power factor is sought among the dopings of 10¹⁷ to 10²¹ per cm³ that give the coefficient the carriers' own sign, and leave the Fermi level within 0.5 eV of the gap.", "Doping only moves the Fermi level in the static crystal's bands, which is crude at 10²¹ per cm³. Phonon drag and polarons are left out, and whether the crystal can be so doped or so heated isn't calculated.", "The remaining notes are on the crystal's structure and ground state.", "The gap in r²SCAN is typically 20 to 30% too narrow, by our tests."], "caution": "Some of these results are doubtful; see the notes after them.", "values": {"net_doping_per_cm3": [1e+18, 1e+19, 1e+20, 1e+21], "seebeck_coefficient_microvolt_per_K": {"300 K": [-669, -471, -275, -100], "600 K": [-738, -540, -342, -147], "900 K": [-765, -567, -368, -167]}, "seebeck_coefficient_with_scattering_by_density_of_states_microvolt_per_K": {"300 K": [-632, -434, -238, -75], "600 K": [-712, -513, -316, -133], "900 K": [-752, -554, -356, -163]}, "seebeck_coefficient_by_axis_microvolt_per_K": {"a": {"300 K": [-675, -477, -281, -109], "600 K": [-749, -551, -353, -158], "900 K": [-775, -576, -378, -176]}, "b": {"300 K": [-654, -456, -259, -76], "600 K": [-708, -510, -311, -110], "900 K": [-732, -533, -334, -131]}, "c": {"300 K": [-719, -521, -327, -138], "600 K": [-778, -580, -381, null], "900 K": [null, null, null, null]}}, "conductivity_over_relaxation_time_1e18_per_ohm_m_s": {"300 K": [0.011, 0.11, 1.1, 11], "600 K": [0.01, 0.1, 1.0, 9.6], "900 K": [0.0091, 0.091, 0.91, 8.5]}, "conductivity_over_relaxation_time_by_axis_1e18_per_ohm_m_s": {"a": {"300 K": [0.021, 0.21, 2.1, 21], "600 K": [0.021, 0.21, 2.1, 20], "900 K": [0.019, 0.19, 1.9, 19]}, "b": {"300 K": [0.012, 0.12, 1.1, 9.5], "600 K": [0.009, 0.089, 0.88, 7.2], "900 K": [0.0068, 0.068, 0.67, 5.6]}, "c": {"300 K": [0.00087, 0.0088, 0.091, 1.3], "600 K": [0.0012, 0.012, 0.12, null], "900 K": [null, null, null, null]}}, "fermi_level_above_the_conduction_band_bottom_eV": {"300 K": [-0.14, -0.08, -0.02, 0.08], "600 K": [-0.33, -0.21, -0.09, 0.06], "900 K": [-0.54, -0.36, -0.18, 0.03]}, "conductivity_mass_in_electron_masses": {"300 K": [2.5, 2.5, 2.5, 2.6], "600 K": [2.8, 2.8, 2.8, 2.9], "900 K": [3.1, 3.1, 3.1, 3.3]}, "seebeck_mass_in_electron_masses": {"300 K": [3.9, 3.9, 3.9, 3.6], "600 K": [3.3, 3.3, 3.3, 3.0], "900 K": [2.7, 2.7, 2.7, 2.4]}, "highest_power_factor_over_relaxation_time_1e10_W_per_m_K2_s": {"300 K": 12, "600 K": 21, "900 K": 24}, "doping_at_that_power_factor_per_cm3": {"300 K": 5e+20, "600 K": 7e+20, "900 K": 8e+20}, "seebeck_coefficient_at_that_power_factor_microvolt_per_K": {"300 K": -148, "600 K": -176, "900 K": -188}, "gap_of_these_bands_eV": 4.24}, "structure": {"cell": {"a": 7.765, "b": 3.907, "c": 16.525}, "sites": [["La", "4c", 0.1159, 0.25, 0.0832], ["La", "4c", 0.1322, 0.25, 0.7433], ["Zr", "4c", 0.1236, 0.25, 0.4289], ["O", "4c", 0.2882, 0.25, 0.3323], ["O", "4c", 0.3516, 0.25, 0.4986], ["O", "4c", 0.3922, 0.25, 0.6738], ["O", "4c", 0.4059, 0.25, 0.9671], ["O", "4c", 0.413, 0.25, 0.1518]], "relaxed_in": "r²SCAN", "starting_structure": "a calculated one from the Alexandria database"}, "ground_state": {"method": "r²SCAN", "program": "dft", "energy_above_hull_meV_per_atom": 20, "magnetic_order": "none"}, "notes_on_the_results": {"notes": ["The bands have a gap of 4.24 eV, against a gap of 4.25 eV without spin–orbit coupling. r²SCAN puts empty f bands too low and filled ones too high, so these results would be unreliable if the narrow f bands of La lay near a band edge, which this calculation doesn't tell.", "The sums count the calculated bands' states within 1.2 eV of the band edges, with BoltzTraP2's limit on the Fermi function's argument (fd._FD_XMAX) set to 60. For the second set, our script finds the mean squared velocity at each energy in bins of 0.005 meV, on up to eight randomly shifted k-meshes.", "BoltzTraP2 interpolated the bands from 342 k-points that symmetry leaves distinct, and misses further points near the edges by about 1 meV. The crystal's lattice planes lie up to 16.5 Å apart, so each k-point near a band edge was put on a line of 16 across the zone, at right angles to those planes. As a check, the sums were repeated with lines of half as many, and with a Fourier series that is smoother from one line to the next, each time with other random shifts. That changes the given tables of Seebeck coefficients and conductivities by 5% or less, with a coefficient's size taken as at least 86 μV/K and at most 500. Any that it changes by over 5%, or doesn't give, is null, as is an axis's coefficient wherever its conductivity is. So is any mass or power factor that rests on one, or itself changes by over 10%, or whose best doping isn't settled.", "The values without an axis are for grains of all orientations side by side. It can conduct under 5% as well along c as it does at best, so the coefficient there is of little use."]}, "run_times": {"this_property": ["r²SCAN+SOC single point with band energies, 3 runs (32 atoms, 16 k-points): from 13 s (bands at 4 k-points) to 2.1 min (bands at 93 k-points) on 16 vCPUs, summing to 3.2 min.", "r²SCAN+SOC single point with band energies, 2 runs (32 atoms, 16 k-points): 3.8 min (bands at 129 k-points) and 4.2 min (bands at 130 k-points) on 16 vCPUs (Intel Xeon).", "BoltzTraP2, band interpolation and Boltzmann transport, 3 runs (32 atoms, 39 bands): from 28 s (189 irreducible k-points) to 42 s (342 irreducible k-points) on 4 vCPUs (AMD EPYC), summing to 1.8 min.", "Together these used 3.1 vCPU-hours."]}}